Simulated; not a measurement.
{"formula": "VRu2Pd", "space_group": "P4/mmm", "property": "orbital make-up of the electronic states", "method": {"name": "r²SCAN, with Löwdin's projections of the states", "program": "our DFT code", "known_error": "In our tests on 61 crystals, our DFT code and VASP agreed within 0.05 eV on a centre and 1 point on a share nine times in ten, but another choice of orbitals often changes a share by 10 to 60% of itself, and typically moves a centre by 0.1 eV, or by 0.3 for an early metal's d and 0.7 for a metal's p."}, "notes": ["Our DFT code projects the states on free atoms' orbitals, made orthogonal by Löwdin's method, and our own script averages over energy, so counts and shares are approximate.", "A shell's centre is the mean energy of the middle 80% of its filled states, over all its element's atoms, and its marks are the means around their 10% and 90% points. Its count includes its share of the bonds, so a formally empty shell has one too.", "Energies are from the Fermi level, and states are counted down to −12 eV, or −17 for V 3d. A shell may have gaps between its marks, so its centre is a mean and needn't be a level. Weight in a distant band can pull a mark far out, and the centre too.", "Densities of states are of both spins, and are converged to about 5%, except beside narrow peaks and in dips. Those at the Fermi level are averaged over about 0.1 eV, so beside a steep edge they take in its tail.", "The rest of the states lies in shells that aren't named, such as most elements' outer s, or in no orbital, as between the atoms. Most metals' empty p shells aren't projected on, so their neighbours' counts and shares take in part of that weight."], "values": {"filled_shells": {"V 3d": {"electrons_per_atom": 3.8, "centre_eV": -2.14, "lower_mark_eV": -5.0, "upper_mark_eV": -0.5}, "Ru 4d": {"electrons_per_atom": 7.3, "centre_eV": -2.74, "lower_mark_eV": -5.3, "upper_mark_eV": -0.6}, "Pd 4d": {"electrons_per_atom": 9.1, "centre_eV": -4.13, "lower_mark_eV": -5.6, "upper_mark_eV": -1.6}}, "states_at_the_fermi_level_per_eV_per_atom": 0.83, "mean_states_per_eV_per_atom_in_ranges_from_the_fermi_level": {"−1.5 to 0 eV": 1.14, "−0.3 to 0 eV": 0.95, "0 to 0.3 eV": 0.59, "0 to 1.5 eV": 1.15}, "shares_at_the_fermi_level_percent": {"Ru 4d": 59, "V 3d": 22, "Pd 4d": 7, "the rest": 12}, "states_at_the_fermi_level_per_eV_per_atom_of_its_element": {"V 3d": 0.72, "Ru 4d": 0.97, "Pd 4d": 0.24}}, "structure": {"cell": {"a": 3.812, "c": 3.751}, "sites": [["V", "1a", 0, 0, 0], ["Ru", "2e", 0, 0.5, 0.5], ["Pd", "1c", 0.5, 0.5, 0]], "relaxed_in": "r²SCAN", "starting_structure": "a calculated one from the Alexandria database"}, "ground_state": {"method": "r²SCAN", "program": "our DFT code", "energy_above_hull_meV_per_atom": 110, "magnetic_order": "none"}, "notes_on_the_results": {"notes": ["Within 1.5 eV of the Fermi level the density of states, per eV and atom and averaged over about 0.1 eV, is highest (1.87) at +1.25 eV. Within 1.5 eV of the Fermi level it is lowest (0.53) at +0.30 eV."]}, "run_times": {"this_property": ["Our DFT code, r²SCAN single point with density of states (4 atoms, 810 k-points, 5,202-point k-mesh for the density of states): 32 s on 4 vCPUs (Intel Xeon)."]}}